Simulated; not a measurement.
{"formula": "Sc2BiN", "space_group": "P4/nmm", "property": "electric field gradients and quadrupole couplings", "method": {"name": "r²SCAN", "program": "dft", "known_error": "In our tests on 74 crystals, 83 quadrupole couplings of various elements lay typically 10% from the measured ones, and within 25% four times in five, though small ones can be far off."}, "notes": ["The gradients are for atoms at rest. Vzz is the tensor's principal value of largest size. A coupling is the size of eQVzz/h, for the isotope's tabulated quadrupole moment Q (Stone, IAEA, INDC(NDS)-0833, 2021, and for Bi arXiv:2503.19488). A site's number counts its element's sites in the structure's order. The gradients are calculated with harder PAW data than usual, which can change the gradients at elements other than Bi by about a tenth.", "Spin–orbit coupling is left out, which can move the gradients at and beside Bi. In our tests it moved some heavy elements' by next to nothing, and Bi's in Bi₂Se₃ by over half."], "caution": "Some of these results are doubtful; see the notes after them.", "values": {"sites": {"Sc1": {"Vzz_1e21_V_per_m2": 8.86, "asymmetry": 0.0, "isotope": "45Sc", "quadrupole_coupling_size_MHz": 47.1, "highest_NQR_line_MHz": 10.1}, "Sc2": {"Vzz_1e21_V_per_m2": -5.01, "asymmetry": 0.0, "isotope": "45Sc", "quadrupole_coupling_size_MHz": 26.6, "highest_NQR_line_MHz": 5.71}, "Bi": {"Vzz_1e21_V_per_m2": 9.92, "asymmetry": 0.0, "Vzz_axis": "along c (towards a neighbouring Sc)", "isotope": "209Bi", "quadrupole_coupling_size_MHz": 101, "highest_NQR_line_MHz": 16.9}, "N": {"Vzz_1e21_V_per_m2": -1.17, "asymmetry": 0.0, "isotope": "14N", "quadrupole_coupling_size_MHz": 0.578, "highest_NQR_line_MHz": 0.434}}}, "structure": {"origin_choice": 2, "cell": {"a": 4.248, "c": 8.611}, "sites": [["Sc", "2a", 0.75, 0.25, 0], ["Sc", "2c", 0.25, 0.25, 0.3071], ["Bi", "2c", 0.25, 0.25, 0.6756], ["N", "2c", 0.25, 0.25, 0.0686]], "relaxed_in": "r²SCAN", "starting_structure": "a calculated one from the Alexandria database"}, "ground_state": {"method": "r²SCAN", "program": "dft", "energy_above_hull_meV_per_atom": 76, "magnetic_order": "none"}, "notes_on_the_results": {"notes": ["At Bi, a coarser mesh of k-points changes the gradient by 7%.", "By Löwdin's projections, Bi's p orbital along the axis of Vzz holds 1.32 electrons, and the two across it 1.34 each on average. These counts move charge from anions to cations, so they compare only between sites with like neighbours, and to about 0.03 electron. In our tests an imbalance of under 0.2 electron followed the gradient poorly.", "At Sc1, Sc2 and N, a coarser mesh of k-points may change the gradient by up to a quarter, or by 0.04 × 10²¹ V/m² where it is small.", "The remaining notes are on the crystal's structure and ground state.", "The ground state's bands, in r²SCAN, touch or overlap only slightly, and that functional can close a real gap."]}, "run_times": {"this_property": ["r²SCAN single point with electric field gradients (8 atoms, 2,560 k-points, 800 eV cutoff): 20 s on 16 vCPUs (AMD EPYC).", "r²SCAN single point with electric field gradients (8 atoms, 1,210 k-points, 800 eV cutoff): 35 s on 4 vCPUs (AMD EPYC).", "r²SCAN single point (8 atoms, 512 k-points): 13 s on 4 vCPUs (AMD EPYC).", "Together these used 8.5 vCPU-minutes."]}}